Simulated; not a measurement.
{"formula": "C36H28Fe3N10S2", "space_group": "P-1", "property": "Mössbauer parameters", "of": {"nucleus": "57Fe"}, "method": {"name": "r²SCAN+rVV10", "program": "dft", "known_error": "In our tests its isomer shifts missed 37 measured ones by 0.07 mm/s on average, and its splittings were typically a quarter off, but far more in FeSi, FeP and FeSe and where d orbitals are nearly degenerate."}, "notes": ["The parameters are for atoms at rest. Velocities are for the γ ray of 14.41 keV. The splitting has the sign of eQVzz, for the excited level's tabulated quadrupole moment Q of +160 mb (Stone, IAEA, INDC(NDS)-0833, 2021). A site's number counts its element's sites in the structure's order.", "The isomer shift is against α-iron, at room temperature, from the density at the nucleus by a straight line that is fitted to the measured shifts of 37 sites."], "caution": "The crystal's structure or ground state is in some doubt; see the notes after the results.", "values": {"sites": {"Fe1": {"isomer_shift_mm_per_s": 0.33, "quadrupole_splitting_mm_per_s": 0.59, "Vzz_1e21_V_per_m2": 3.24, "asymmetry": 0.76, "Vzz_axis": "at 40° to its shortest bond (to N)"}, "Fe2": {"isomer_shift_mm_per_s": 0.4, "quadrupole_splitting_mm_per_s": 1.93, "Vzz_1e21_V_per_m2": 11.6, "asymmetry": 0.02, "Vzz_axis": "at 35° to its shortest bond (to C)"}}, "mean_isomer_shift_mm_per_s": 0.38}, "structure": {"cell": {"a": 7.486, "b": 10.161, "c": 11.934, "alpha": 112.53, "beta": 92.96, "gamma": 104.09}, "sites": [["Fe", "1a", 0, 0, 0], ["Fe", "2i", 0.0317, 0.6938, 0.3519], ["C", "2i", 0.0561, 0.3841, 0.8316], ["C", "2i", 0.09, 0.2439, 0.7684], ["C", "2i", 0.1158, 0.69, 0.5149], ["C", "2i", 0.1469, 0.8395, 0.527], ["C", "2i", 0.1535, 0.482, 0.7809], ["C", "2i", 0.2073, 0.2566, 0.6803], ["C", "2i", 0.2186, 0.6195, 0.4244], ["C", "2i", 0.2176, 0.1328, 0.2581], ["C", "2i", 0.2474, 0.4045, 0.6872], ["C", "2i", 0.242, 0.8664, 0.8605], ["C", "2i", 0.2688, 0.8616, 0.4436], ["C", "2i", 0.2843, 0.7367, 0.7949], ["C", "2i", 0.3128, 0.7255, 0.3804], ["C", "2i", 0.3223, 0.0212, 0.8882], ["C", "2i", 0.3189, 0.2558, 1.0207], ["C", "2i", 0.4352, 0.7703, 0.1], ["C", "2i", 0.4819, 0.0775, 0.8476], ["C", "2i", 0.5151, 0.6808, 0.0095], ["N", "2i", 0.0525, 0.6924, 0.8984], ["N", "2i", 0.1005, 0.8338, 0.9215], ["N", "2i", 0.125, 0.0532, 0.162], ["N", "2i", 0.1642, 0.6332, 0.8207], ["N", "2i", 0.2354, 0.1093, 0.9691], ["H", "2i", 0.0243, 0.6389, 0.5631], ["H", "2i", 0.0319, 0.1449, 0.7835], ["H", "2i", 0.0249, 0.5874, 0.0951], ["H", "2i", 0.0814, 0.9187, 0.5852], ["H", "2i", 0.2243, 0.5058, 0.3934], ["H", "2i", 0.253, 0.1687, 0.6149], ["H", "2i", 0.2489, 0.3228, 0.0872], ["H", "2i", 0.3152, 0.9622, 0.4285], ["H", "2i", 0.3081, 0.7237, 0.1277], ["H", "2i", 0.3284, 0.4479, 0.6302], ["H", "2i", 0.3865, 0.7128, 0.735], ["H", "2i", 0.4011, 0.7053, 0.3105], ["H", "2i", 0.4496, 0.5626, -0.0387], ["H", "2i", 0.4592, -0.0019, 0.2208], ["S", "2i", 0.3526, 0.2363, 0.3891]], "relaxed_in": "r²SCAN+rVV10", "starting_structure": "a measured one from the Crystallography Open Database"}, "ground_state": {"method": "r²SCAN+rVV10", "program": "dft", "energy_above_hull_meV_per_atom": 266, "magnetic_order": "none"}, "notes_on_the_results": {"notes": ["By Löwdin's projections, Fe1's d orbitals hold 6.61 electrons, and dxy + dx²−y² − (dxz + dyz)/2 − dz² is +0.15, with z along the axis of Vzz; Fe2's d orbitals hold 6.88 electrons, and dxy + dx²−y² − (dxz + dyz)/2 − dz² is +0.62, with z along the axis of Vzz. These counts move charge from anions to cations, so they compare only between sites with like neighbours, and to about 0.03 electron. A positive imbalance makes Vzz more positive, but uneven p orbitals, which aren't counted, often outweigh it.", "The remaining notes are on the crystal's structure and ground state.", "The crystal's relaxation moved far from the starting structure.", "Its volume ends 6% smaller than in the measured structure from which it began. The calculation leaves out thermal and zero-point expansion.", "In our tests on crystals of molecules, so narrow a gap in r²SCAN+rVV10 was typically 40 to 50% narrower than HSE06's."]}, "run_times": {"this_property": ["r²SCAN+rVV10 single point with electric field gradients (79 atoms, 60 k-points): 58 s on 16 vCPUs (Intel Xeon).", "r²SCAN+rVV10 single point (79 atoms, 60 k-points): 1.8 min on 16 vCPUs (Intel Xeon).", "Together these used 44 vCPU-minutes."]}}